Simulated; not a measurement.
{"material": "amorphous Sb₅₈Se₄₂", "family": "infrared chalcogenide glasses", "design": {"base": "Se", "second": "Sb", "second_percent": 58, "third": null, "third_percent": 0, "fourth": null, "fourth_percent": 0}, "nominal_atomic_percent": {"Sb": 58.0, "Se": 42.0}, "method": "One cell of this glass, which learned potentials quenched from the melt and DFT then relaxed. One cell's values scatter about the glass's. The melts were cooled under a load, which was chosen to bring six trial glasses near their measured densities. So fast a quench leaves more disorder than a real glass has, and the composition may really crystallise or unmix. VASP then calculated the cells in r²SCAN+rVV10 at one k-point, without spin. A cell counts as relaxed if no force is over 0.15 eV/Å. A learned potential proposes how the ions follow a strain or a field, and directions in which it slides are pinned. That can leave one cell's modulus a fifth too high. The moduli are Voigt's averages, an upper bound. Neighbours are counted within 0.4 Å of the sum of their covalent radii but not across four-membered rings, and their means are over the atoms. The mean bond length averages each kind of bond's median. The formation energy is from the elements' crystals and molecules, whose runs had their own cutoff and k-meshes, with no correction. The electrons' responses are plain r²SCAN's. The spectrum is of independent electrons on a finer mesh, with the empty bands raised by HSE06's shift. Tauc's line is fitted where α is 100,000 to 400,000 per cm. The index is at 1550 nm, from that spectrum alone. The index leaves out the defects' absorption, below the Tauc gap or under 0.25 eV in r²SCAN. A nearly gapless cell's index can be a fifth from the others'.", "check_against_measurements": {"summary": "Against measurements on chalcogenide films and glasses, this method's mean error, and its root-mean-square error in a change, were: density 3% low and 4% (32 cases, and 1 with no value); Young's modulus 14% low and 20% (32 cases); index 7% high and 11% (18 cases); dielectric constant κ 4% high and 24% (8 cases, and 2 with no value); Tauc gap 22% low and 29% (27 cases). Over amorphous materials of all sorts, they were 1% high and 2% for 50 bond lengths, and 1% high and 13% for 53 coordination numbers. Between like materials the Tauc gap did no better than predicting no change. There were too few cases to judge dielectric constant κ. No formation energy or thermal conductivity was compared.", "properties": {"density": {"bar": "met", "least_change_taken_as_resolved": "10%"}, "Young's modulus": {"bar": "missed, with an error in a change of 20%, against a bar of 13% and 44% for predicting no change", "least_change_taken_as_resolved": "22%"}, "refractive index": {"bar": "missed, with an error in a change of 11%, against a bar of 3.5% and 22% for predicting no change", "least_change_taken_as_resolved": "13%"}, "mean bond length": {"bar": "missed, with an error in a change of 2.7% among films, against a bar of 2% and 22% for predicting no change", "least_change_taken_as_resolved": "4%"}, "mean coordination number": {"bar": "missed, with an error in a change of 13% (15% among films), against a bar of 10% and 69% for predicting no change", "least_change_taken_as_resolved": "17%"}}, "failed": {"Tauc gap, between like materials": "an error in a change of 29%, against a bar of 9% and 24% for predicting no change"}}, "atoms_in_the_cell": {"Sb": 58, "Se": 42}, "density_g_per_cm3": 5.581, "youngs_modulus_gpa": 22.837, "mean_coordination": 2.66, "mean_bond_length_angstrom": 2.731, "formation_energy_ev_per_atom": -0.085, "bulk_modulus_gpa": 17.693, "shear_modulus_gpa": 8.887, "failures": [], "structure_from_the_learned_potential": {"cubic_cell_side_angstrom": 14.302, "positions_angstrom": {"Sb": [[9.436, 8.661, 14.001], [6.816, 13.296, 6.596], [4.084, 10.621, 5.922], [0.476, 7.14, 11.726], [13.394, 0.324, 7.59], [5.898, 7.506, 0.798], [9.616, 9.692, 4.749], [0.329, 10.193, 0.821], [12.538, 10.695, 7.069], [1.228, 3.653, 7.876], [13.098, 2.088, 11.353], [10.071, 12.351, 7.354], [9.5, 5.868, 9.328], [5.866, 1.507, 3.653], [5.174, 9.439, 8.982], [2.005, 12.11, 8.149], [2.055, 11.51, 2.659], [8.772, 13.604, 0.342], [6.094, 10.338, 3.787], [8.877, 9.171, 9.352], [4.276, 10.116, 1.576], [5.71, 8.462, 11.789], [13.255, 10.685, 10.009], [6.078, 3.815, 11.905], [3.577, 11.26, 12.057], [0.604, 1.298, 3.588], [8.139, 6.754, 6.018], [4.959, 3.917, 9.239], [4.163, 2.023, 0.435], [3.329, 13.284, 4.956], [11.327, 10.568, 1.41], [12.911, 9.257, 12.508], [2.921, 2.154, 10.396], [9.062, 1.273, 12.494], [1.555, 9.54, 9.409], [2.294, 13.83, 12.457], [12.011, 4.33, 2.868], [1.66, 9.546, 4.731], [7.692, 0.665, 8.808], [5.355, 12.197, 14.169], [7.647, 12.96, 10.901], [8.343, 6.06, 0.168], [5.03, 12.178, 9.769], [12.788, 14.183, 0.25], [3.225, 6.767, 7.067], [6.539, 4.695, 4.74], [1.681, 6.539, 1.736], [0.384, 7.676, 7.521], [0.47, 4.185, 3.799], [9.391, 2.518, 5.471], [7.586, 6.244, 11.701], [0.143, 13.304, 10.039], [3.812, 5.475, 12.634], [10.066, 11.63, 10.103], [11.879, 6.496, 4.819], [11.004, 13.527, 3.915], [11.283, 4.289, 11.781], [12.165, 6.582, 0.964]], "Se": [[11.268, 0.23, 11.458], [13.582, 6.271, 9.482], [13.709, 4.407, 6.159], [10.306, 3.166, 13.883], [3.417, 2.425, 2.929], [3.308, 13.799, 0.626], [4.775, 0.84, 11.644], [10.181, 0.597, 7.955], [10.314, 0.775, 1.888], [5.268, 13.305, 3.19], [0.349, 12.262, 6.075], [6.643, 1.701, 1.07], [4.403, 5.331, 0.972], [4.766, 0.608, 6.482], [0.186, 12.33, 13.411], [3.182, 4.363, 6.158], [7.105, 6.239, 8.394], [0.168, 1.757, 1.026], [8.266, 0.126, 4.651], [9.895, 7.442, 3.401], [12.145, 10.183, 4.497], [10.208, 5.182, 6.515], [10.719, 12.014, 13.633], [1.963, 3.637, 12.297], [6.562, 7.752, 3.301], [7.192, 3.073, 6.717], [12.922, 2.671, 8.829], [3.58, 6.107, 9.612], [10.749, 8.625, 7.634], [13.797, 5.41, 13.568], [2.064, 8.466, 14.109], [12.375, 1.322, 4.691], [3.058, 7.546, 3.686], [7.231, 9.958, 7.497], [7.441, 10.086, 12.908], [13.799, 7.841, 2.604], [13.033, 12.618, 2.381], [9.08, 11.176, 2.578], [9.427, 3.392, 10.028], [10.738, 8.025, 11.85], [8.56, 3.865, 3.322], [1.44, 1.242, 6.881]]}}, "structure_relaxed_by_dft": {"cubic_cell_side_angstrom": 14.562, "positions_angstrom": {"Sb": [[9.673, 8.823, 14.215], [7.063, 13.486, 6.615], [4.182, 10.653, 5.9], [0.488, 7.395, 11.639], [13.752, 0.424, 7.78], [6.094, 7.678, 0.901], [9.78, 9.863, 4.832], [0.273, 10.434, 0.759], [12.762, 10.998, 7.178], [1.203, 3.824, 7.98], [13.437, 2.176, 11.531], [10.244, 12.544, 7.502], [9.634, 5.805, 9.535], [5.992, 1.437, 3.741], [5.309, 9.56, 9.264], [1.886, 12.214, 7.931], [2.077, 11.736, 2.631], [9.086, 13.831, 0.372], [6.121, 10.531, 3.748], [9.065, 9.24, 9.426], [4.296, 10.332, 1.517], [5.949, 8.717, 12.049], [13.643, 11.064, 10.146], [6.117, 4.087, 12.164], [3.632, 11.571, 12.276], [0.597, 1.295, 3.727], [8.276, 6.854, 6.155], [5.032, 4.024, 9.484], [4.328, 2.104, 0.544], [3.421, 13.406, 5.178], [11.52, 10.74, 1.427], [13.2, 9.385, 12.596], [2.891, 2.455, 10.717], [9.451, 1.261, 12.721], [1.548, 9.63, 9.831], [2.399, 14.157, 12.619], [12.174, 4.368, 3.201], [1.626, 9.778, 4.686], [7.849, 0.644, 8.871], [5.329, 12.534, 14.49], [7.675, 13.203, 10.993], [8.527, 6.223, 0.126], [5.098, 12.35, 9.921], [13.114, 14.345, 0.311], [3.349, 6.928, 7.268], [6.679, 4.761, 4.877], [1.499, 6.786, 1.603], [0.56, 7.948, 7.655], [0.443, 4.231, 3.848], [9.562, 2.555, 5.537], [7.736, 6.432, 11.932], [0.543, 13.591, 10.016], [3.913, 5.771, 12.976], [10.076, 11.787, 10.246], [12.04, 6.633, 5.019], [11.26, 13.696, 3.962], [11.696, 4.414, 12.261], [12.159, 6.369, 1.123]], "Se": [[11.702, 0.254, 11.742], [13.87, 6.476, 9.43], [13.964, 4.544, 6.209], [10.595, 3.079, 14.193], [3.556, 2.483, 3.006], [3.325, 14.157, 0.602], [4.693, 0.927, 11.801], [10.363, 0.52, 8.168], [10.651, 0.706, 1.933], [5.319, 13.513, 3.278], [0.122, 12.642, 6.019], [6.79, 1.631, 1.157], [4.545, 5.559, 1.005], [4.943, 0.464, 6.607], [0.255, 12.486, 13.607], [3.213, 4.528, 6.321], [7.256, 6.256, 8.547], [0.172, 1.681, 1.16], [8.471, 0.126, 4.71], [10.021, 7.549, 3.577], [12.301, 10.314, 4.57], [10.324, 5.277, 6.666], [10.99, 12.258, 13.917], [2.109, 3.872, 12.757], [6.465, 7.853, 3.444], [7.34, 3.072, 6.784], [13.136, 2.757, 9.024], [3.569, 6.169, 9.786], [10.924, 8.882, 7.652], [13.719, 5.168, 14.052], [1.935, 8.705, 14.217], [12.686, 1.193, 4.805], [2.854, 7.704, 3.626], [7.29, 10.017, 7.653], [7.738, 10.297, 13.15], [13.872, 7.903, 2.5], [13.277, 12.773, 2.437], [9.307, 11.398, 2.61], [9.509, 3.402, 10.33], [10.956, 8.163, 12.056], [8.636, 3.861, 3.42], [1.468, 1.421, 6.982]]}}, "run_times": ["melt and quench on a learned NEP in LAMMPS, and an anneal on PET-MAD-S 1.6, 6 runs (100 atoms): 1,159 to 1,440 s each on 4 vCPUs (AMD EPYC).", "r²SCAN+rVV10 relaxation in VASP, 6 runs (100 atoms): 382 to 1,646 s each on 16 vCPUs (AMD EPYC, Intel Xeon).", "r²SCAN response to a field in VASP, 2 runs (100 atoms): 2,043 to 2,903 s each on 16 vCPUs (AMD EPYC, Intel Xeon).", "r²SCAN+rVV10 force constants in VASP, 2 runs (100 atoms): 474 to 658 s each on 16 vCPUs (AMD EPYC).", "r²SCAN+rVV10 elastic constants in VASP, 6 runs (100 atoms): 641 to 1,505 s each on 16 vCPUs (AMD EPYC).", "HSE06 levels in VASP, 4 runs (100 atoms): 167 to 205 s each on 16 vCPUs (AMD EPYC, Intel Xeon).", "r²SCAN optical spectrum in VASP, 4 runs (100 atoms): 379 to 614 s each on 16 vCPUs (AMD EPYC, Intel Xeon).", "r²SCAN response to a field in VASP, with no result, 2 runs: 122 to 6,990 s each on 16 vCPUs (AMD EPYC)."]}